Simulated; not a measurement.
{"formula": "Fr2KYbI6", "space_group": "Fm-3m", "property": "relaxed structure and formation energy", "method": {"name": "r²SCAN+rVV10", "program": "dft", "known_error": "On compounds with a large volume per atom in our tests, it missed measured formation enthalpies by 0.06 eV per atom and volumes by 1.7% on average."}, "notes": ["A learned potential took the relaxation's first steps, and DFT finished it. No distortion of lower symmetry was looked for, except any that an order of spins or orbitals brings, so the crystal may be unstable against one.", "The values with spin–orbit coupling rest on a further run, with no atom moved and the spins started along c. All the others leave it out.", "The hull is built from a list of measured and predicted phases of these elements, in the same method. Most of those were relaxed by a learned potential and then loosely by DFT, which in a few left the potential's cell as it was.", "Our list of phases has no other structure of this formula, so none was compared.", "Nearly all the compounds of Fr from which the hull is built are copies of like elements' compounds, so a missing competing phase is likelier than usual.", "r²SCAN binds trivalent Yb too weakly, by about 0.6 eV for each Yb atom beyond its usual error, and divalent YbCl₂ by 0.4, in our tests against measurement. It also puts Yb's filled 4f levels too high, which narrows the gap of a compound of divalent Yb or closes it.", "Francium has no stable isotope, so this crystal is radioactive.", "Its gap is called direct or indirect in the zone of the magnetic cell, which is twice as large as the crystal's primitive cell and folds its bands.", "Beside the open 4f shell of trivalent Ce, Eu or Yb, the gap in r²SCAN+rVV10 usually opens at the 4f levels, and was 4 to 8 times too narrow in our tests on five oxides.", "r²SCAN+rVV10 can choose the wrong magnetic order, or give one to a crystal that really has none."], "caution": "Some of these results are doubtful; see the notes after them.", "values": {"formation_energy_eV_per_atom": -1.593, "energy_above_hull_meV_per_atom": 35, "band_gap_eV": 0.05, "gap_is_direct": false, "least_direct_gap_eV": 0.11, "density_g_per_cm3": 4.86, "volume_Å3_per_atom": 48.52, "magnetic_order": "antiferromagnetic", "kind_of_order_is_decided_in_this_method": false, "net_moment_μB_per_formula_unit": 0.0, "formation_energy_with_spin_orbit_eV_per_atom": -1.588, "band_gap_with_spin_orbit_eV": 0.0, "dimensions_of_bonding": 3, "is_polar": false, "nearest_neighbours_Å": {"Yb–I": 2.97, "K–I": 3.27, "Fr–I": 4.41}, "neighbours": {"Fr": "12 I at 4.41 Å [FrI₁₂ cuboctahedron]", "K": "6 I at 3.27 Å [KI₆ octahedron]", "Yb": "6 I at 2.97 Å [YbI₆ octahedron]", "I": "1 Yb at 2.97 Å, 1 K at 3.27 Å and 4 Fr at 4.41 Å"}, "lowest_mixture_of_other_formulas": [{"formula": "Fr3Yb2I9", "space_group": "P6_3/mmc", "share_of_atoms": 0.467, "formation_energy_eV_per_atom": -1.587, "structure_is_by_analogy": true}, {"formula": "Fr3YbI6", "space_group": "P4_2/m", "share_of_atoms": 0.333, "formation_energy_eV_per_atom": -1.644, "structure_is_by_analogy": true}, {"formula": "KI", "space_group": "Fm-3m", "share_of_atoms": 0.2, "formation_energy_eV_per_atom": -1.693, "structure_is_from": "the Materials Project"}], "energy_above_that_mixture_meV_per_atom": 35}, "structure": {"cell": {"a": 12.474}, "sites": [["Fr", "8c", 0.25, 0.25, 0.25], ["K", "4a", 0, 0, 0], ["Yb", "4b", 0.5, 0.5, 0.5], ["I", "24e", 0.2618, 0, 0]], "relaxed_in": "r²SCAN+rVV10", "before_relaxation": {"source": "a guess, made by putting other elements into another crystal's structure, with its cell estimated from like compounds, by learned potentials and a fit to DFT's volumes", "space_group": "Fm-3m", "cell": {"a": 12.81}, "sites": [["Fr", "8c", 0.25, 0.25, 0.25], ["K", "4a", 0, 0, 0], ["Yb", "4b", 0.5, 0.5, 0.5], ["I", "24e", 0.2609, 0, 0]]}}, "notes_on_the_results": {"notes": ["The formation energy is relative to bcc Fr (a calculated form, as the solid has never been made), bcc K, fcc Yb and solid I₂.", "The relaxed crystal is itself among the listed phases, one built by analogy with a form of Cs₂KYI₆.", "The magnetic order is undecided, since the lowest states are too close to rank with confidence. The spins lie 8.8 Å or more apart and hardly couple, so they would be paramagnetic at all but the lowest temperatures.", "The starting structure's symmetry leaves electrons in a partly filled degenerate level, so strains that split it were tried too, and led to this state.", "Spin–orbit coupling, which the search of orders leaves out, splits an f shell's levels by itself, so the real crystal may gain nothing by distorting.", "A distortion to a lower symmetry strains the crystal by up to 1.6% and shifts atoms by up to 0.01 Å, which is averaged out in the structure that is given.", "With spin–orbit coupling any gap is at most 0.04 eV."]}, "run_times": {"relaxation_and_ground_state": ["The learned potential PET-MAD, first guess at the structure, which DFT may not use (10 atoms): 9 s on 4 vCPUs (Intel Xeon).", "r²SCAN+rVV10 single point, 8 runs (10 atoms): from 47 s (4×4×4 k-mesh, light settings) to 3.0 min (16 k-points, spin-polarised) on 4 vCPUs (Intel Xeon), summing to 16 min.", "r²SCAN+rVV10 single point, 5 runs (20 atoms, spin-polarised): from 97 s to 7.8 min (both of those: 32 k-points, light settings) on 16 vCPUs, summing to 20 min.", "r²SCAN+rVV10 relaxation, 5 runs (spin-polarised): from 83 s (10 atoms, 6×6×6 k-mesh, 2 steps) to 3.7 min (20 atoms, 96 k-points, 3 steps) on 16 vCPUs, summing to 12 min.", "r²SCAN+rVV10 single point with band energies, 3 runs (20 atoms, spin-polarised): from 4.1 min (32 k-points, bands at 9 k-points) to 6.1 min (108 k-points, bands at 24 k-points) on 16 vCPUs (Intel Xeon), summing to 16 min.", "r²SCAN+rVV10+SOC single point with band energies (20 atoms, 32 k-points, bands at 9 k-points): 55 min on 16 vCPUs (Intel Xeon).", "Together these used 29 vCPU-hours."]}}